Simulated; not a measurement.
{"formula": "Gd3BiO7", "space_group": "P-1", "property": "refractive index and optical absorption", "method": {"name": "r²SCAN by independent particles, moved to HSE06's gap, without excitons, local fields, phonons or spin–orbit coupling", "program": "dft", "known_error": "We have no test on magnets, and in our tests on 54 other crystals with direct gaps over 1.2 eV, it missed the refractive index measured below the gap by 3% on average."}, "notes": ["In a magnet one shift for all transitions is crude, and those within an ion's own shell, which colour many such crystals, are missing. If p, d or f levels of Bi form a band edge, spin–orbit coupling mixes them, which can brighten a weak or forbidden transition, though not one that parity forbids, and can shrink the spread between polarisations. r²SCAN misplaces the f levels of Gd, so the transitions from or to them are unreliable.", "The onsets share the error of HSE06's gap. In our tests on 150 semiconductors to which it gave 1 to 4 eV, HSE06 missed the measured gap by 0.3 eV on average, and was up to about 1 eV too narrow in ionic ones.", "The remaining notes are on the crystal's structure and ground state.", "The gap in r²SCAN is typically 20 to 30% too narrow, by our tests.", "r²SCAN can choose the wrong magnetic order, or give one to a crystal that really has none."], "caution": "The crystal's structure or ground state is in some doubt; see the notes after the results.", "values": {"refractive_index_at_long_wavelengths": 2.1, "electronic_permittivity": 4.41, "refractive_index_at_589_nm": 2.17, "refractive_index_at_589_nm_by_polarisation": {"perpendicular to the ab plane": 2.14, "at 31° from a": 2.17, "at 23° from b": 2.21}, "birefringence_at_long_wavelengths": 0.063, "birefringence_at_589_nm": 0.07, "abbe_number": 18, "onset_of_direct_absorption_at_1_per_μm_eV": 3.12, "onset_above_band_gap_eV": 0.25, "onset_of_direct_absorption_at_10_per_μm_eV": 3.59, "direct_absorption_at_589_nm_per_μm": 0, "efficiency_of_an_ideal_solar_cell_0.5_μm_thick_by_direct_absorption_percent": 3.5}, "structure": {"cell": {"a": 6.574, "b": 6.568, "c": 7.737, "alpha": 73.08, "beta": 89.76, "gamma": 81.45}, "sites": [["Gd", "2i", 0.2626, 0.4791, 0.3855], ["Gd", "2i", 0.269, 0.4638, 0.8825], ["Gd", "2i", 0.4616, 0.9953, 0.252], ["Bi", "1a", 0, 0, 0], ["Bi", "1b", 0, 0, 0.5], ["O", "2i", 0.0691, 0.6571, 0.619], ["O", "2i", 0.0745, 0.6729, 0.0391], ["O", "2i", 0.1161, 0.9063, 0.2742], ["O", "2i", 0.294, 0.0714, 0.514], ["O", "2i", 0.2974, 0.0744, 0.9522], ["O", "2i", 0.4427, 0.3541, 0.1672], ["O", "2i", 0.4532, 0.3631, 0.6545]], "relaxed_in": "r²SCAN", "starting_structure": "a guess, made by putting other elements into another crystal's structure, and relaxing or resizing it with learned potentials"}, "ground_state": {"method": "r²SCAN", "program": "dft", "energy_above_hull_meV_per_atom": 0, "magnetic_order": "antiferromagnetic", "kind_of_order_is_decided_in_this_method": false}, "notes_on_the_results": {"notes": ["Every transition is moved up by 1.04 eV, which makes the least direct gap 2.96 eV, as in HSE06. The band gap in HSE06 is 2.88 eV, and without phonons nothing is absorbed between the two.", "The transition across r²SCAN's least direct gap, at Γ, is weak: its Kane energy 2|p|²/m is 0.18 eV, as a mean over polarisations. The first transition at that point whose mean Kane energy is 1 eV or more lies 0.35 eV higher.", "Some polarisation reaches 1 per μm at 3.00 eV, and at 3.30 eV all of them do, a spread of 0.30 eV. The first polarisation lies at 33° from b and the last at 41° from a, 90° apart.", "Up to 10 eV, the mean ε₂, smoothed, has peaks of 2.4 at 4.9 eV and 5.2 at 7.8 eV.", "Sunlight (AM1.5G) offers 2.6 mA/cm² above the band gap of 2.88 eV, of which a film 500 nm thick on a mirror, with no reflection at its front, absorbs 1.5 by direct transitions. With only the radiative loss of a perfect absorber with that gap, a film's efficiency would be 3.5%.", "The remaining notes are on the crystal's structure and ground state.", "An estimate puts this formula's other structure higher. It rests on a stored DFT result in the DFT code's r²SCAN+rVV10, shifted by a fit to the scale of the DFT code's r²SCAN. Only the shift depends on a structure that a learned potential relaxed.", "The magnetic order is undecided, since the lowest states are too close to rank with confidence."]}, "run_times": {"this_property": ["HSE06 single point with band energies (22 atoms, 24 k-points, bands at 1 k-point, spin-polarised): 74 s on 16 vCPUs (AMD EPYC).", "r²SCAN single point with independent-particle optics, 2 runs (22 atoms, 140 k-points, spin-polarised): 4.8 min (1 k-point for the optics, 104 empty bands) and 41 min (140 empty bands) on 16 vCPUs (AMD EPYC).", "Together these used 13 vCPU-hours."]}}